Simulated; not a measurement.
{"formula": "PdS", "space_group": "P4_2/m", "property": "relaxed structure and ground state", "method": {"name": "revPBE", "program": "dft", "in_general": "The crystal is relaxed with density functional theory in a plane-wave PAW code, using revPBE, a GGA functional, with spin. DFT starts from a learned potential's guess (PET-MAD or PET-OMat) where that lies near the starting structure, and from the starting structure too where the guess goes far. A few collinear magnetic orders are tried wherever a moment survives, and the relaxation keeps the starting symmetry unless such an order lowers it. All this is at 0 K, for perfectly ordered crystals, without zero-point energy, spin–orbit coupling, a Hubbard U or long-range dispersion forces."}, "structure": {"cell": {"a": 6.558, "c": 6.708}, "sites": [["Pd", "2c", 0, 0.5, 0], ["Pd", "2e", 0, 0, 0.25], ["Pd", "4j", 0.4684, 0.2567, 0], ["S", "8k", 0.1928, 0.3079, 0.2275]], "relaxed_in": "revPBE", "starting_structure": "a measured one from the Crystallography Open Database", "before_relaxation": {"space_group": "P4_2/m", "cell": {"a": 6.429, "c": 6.611}, "sites": [["Pd", "2c", 0, 0.5, 0], ["Pd", "2e", 0, 0, 0.25], ["Pd", "4j", 0.4678, 0.2571, 0], ["S", "8k", 0.1936, 0.3075, 0.229]]}}, "values": {"volume_Å3_per_atom": 18.03, "density_g_per_cm3": 6.38, "formation_energy_eV_per_atom": -0.313, "band_gap_eV": 0.0, "magnetic_order": "none"}, "measured": ["Measured at an unlisted temperature: a = 6.429 Å and c = 6.611 Å (Brese et al., Acta Crystallographica C, 1985; COD 9013399). The relaxed volume is 5.6% larger. In the measured cell, the relaxed fractional coordinates put every atom within 0.02 Å of its measured place."], "notes_on_the_results": {"notes": ["Relaxed PdS: space group P4_2/m, 16 atoms in the primitive cell, 18.03 Å³ per atom, 6.38 g/cm³", "Neighbours: Pd1 has 4 S at 2.35 Å [PdS₄ square, angles 81 to 99°]. Pd2 has 4 S at 2.39 Å [PdS₄ square]. Pd3 has 4 S (2 at 2.38 and 2 at 2.39 Å) [PdS₄ square, angles 79 to 100°]. S has 4 Pd (1 at 2.35, 1 at 2.38 and 2 at 2.39 Å). The shortest Pd–Pd distance is 3.22 Å.", "Formation energy: −0.313 eV per atom, from fcc Pd (space group Fm-3m, ferromagnetic in revPBE, unlike the real metal) and orthorhombic S₈ (space group Fddd).", "Magnetism: no moments. No lower state came from starting with parallel spins.", "Band gap (revPBE): none, or under 0.05 eV, as the valence and conduction bands touch or nearly do. They are at most 0.02 eV apart, and the search goes no further. The density of states at the Fermi level, averaged over about 0.1 eV, is 0.03 per eV per atom."]}, "run_times": {"this_calculation": ["revPBE single point, 5 runs (16 atoms): from 6 s (108 k-points, light settings) to 16 s (320 k-points) on 4 vCPUs (AMD EPYC), summing to 51 s.", "revPBE relaxation (16 atoms, 128 k-points, 5 steps): 6 s on 16 vCPUs (AMD EPYC).", "revPBE single point with band energies, 2 runs (16 atoms, 144 k-points): 12 s (bands at 125 k-points) and 22 s (bands at 364 k-points) on 16 vCPUs (Intel Xeon).", "revPBE single point with band energies (16 atoms, 144 k-points, bands at 6 k-points): 9 s on 4 vCPUs (AMD EPYC).", "Together these used 15 vCPU-minutes."]}}